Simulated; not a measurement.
{"formula": "CuAl2O4", "space_group": "Fd-3m", "property": "altermagnetism and spin splitting", "method": {"name": "r²SCAN", "program": "dft", "known_error": "Its classing of a given order agreed with a second analysis for all 137 antiferromagnets in our tests, so it is as sure as the calculated order and structure."}, "notes": ["These values belong to the calculated collinear order, which may well not be the real one, and another order would have others.", "The remaining notes are on the crystal's structure and ground state.", "A real form can lie above another if it is made at high pressure or temperature. DFT can also misrank two forms, as r²SCAN puts rutile above anatase, and hcp Co above bcc.", "Without a U, r²SCAN can turn an insulating oxide or halide with moments into a metal.", "r²SCAN can give a metal moments that are too large, or that the real one lacks, and can choose the wrong order."], "caution": "The crystal's structure or ground state is in some doubt; see the notes after the results.", "structure": {"origin_choice": 2, "cell": {"a": 8.081}, "sites": [["Cu", "8a", 0.125, 0.125, 0.125], ["Al", "16d", 0.5, 0.5, 0.5], ["O", "32e", 0.2643, 0.2643, 0.2643]], "relaxed_in": "r²SCAN", "starting_structure": "a calculated one from the Materials Project"}, "values": {"is_altermagnet": false, "largest_spin_moment_within_a_sphere_μB": 0.69}, "ground_state": {"method": "r²SCAN", "program": "dft", "energy_above_hull_meV_per_atom": 74, "magnetic_order": "antiferromagnetic", "kind_of_order_is_decided_in_this_method": false}, "notes_on_the_results": {"notes": ["In the calculated order, spins are opposed in all of the Cu–Cu pairs at 3.50 Å. The real crystal's pattern can be another.", "It isn't an altermagnet, since an inversion takes one spin's atoms to the other's, which makes the two spins' bands the same at every k-point. None of the orders that were searched is one.", "The remaining notes are on the crystal's structure and ground state.", "Another structure of this formula, one from the Materials Project in space group Cm, lies 8 meV per atom below the crystal.", "The magnetic order is undecided, since the lowest states are too close to rank with confidence.", "A distortion to a lower symmetry strains the crystal by up to 1.9% and shifts atoms by up to 0.05 Å, which is averaged out in the structure that is given."]}}